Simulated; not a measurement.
{"formula": "Ba5Ga5Bi", "space_group": "P-6m2", "property": "orbital make-up of the electronic states", "method": {"name": "r²SCAN, with Löwdin's projections of the states", "program": "our DFT code", "known_error": "In our tests on 61 crystals, our DFT code and VASP agreed within 0.05 eV on a centre and 1 point on a share nine times in ten, but another choice of orbitals often changes a share by 10 to 60% of itself, and typically moves a centre by 0.1 eV, or by 0.3 for an early metal's d and 0.7 for a metal's p."}, "notes": ["Our DFT code projects the states on free atoms' orbitals, made orthogonal by Löwdin's method, and our own script averages over energy, so counts and shares are approximate.", "A shell's centre is the mean energy of the middle 80% of its filled states, over all its element's atoms, and its marks are the means around their 10% and 90% points. Its count includes its share of the bonds, so a formally empty shell has one too.", "Energies are from the Fermi level, and states are counted down to −17 eV. A shell may have gaps between its marks, so its centre is a mean and needn't be a level. Weight in a distant band can pull a mark far out, and the centre too.", "Densities of states are of both spins, and are converged to about 5%, except beside narrow peaks and in dips. Those at the Fermi level are averaged over about 0.1 eV, so beside a steep edge they take in its tail.", "The rest of the states lies in shells that aren't named, such as most elements' outer s, or in no orbital, as between the atoms. Most metals' empty p shells aren't projected on, so their neighbours' counts and shares take in part of that weight.", "The empty d shell of Ba is projected on for the shares, and not for the counts.", "The d shell of Ba is wide enough to take in part of the neighbours' states, so its weight at the Fermi level can be too high.", "These states are calculated without spin–orbit coupling, which would split Ba 5p and Bi 6p."], "structure": {"cell": {"a": 6.024, "c": 11.002}, "sites": [["Ba", "1a", 0, 0, 0], ["Ba", "2h", "1/3", "2/3", 0.33], ["Ba", "2i", "2/3", "1/3", 0.2218], ["Ga", "2g", 0, 0, 0.3271], ["Ga", "3k", 0.8187, 0.1813, 0.5], ["Bi", "1c", "1/3", "2/3", 0]], "relaxed_in": "r²SCAN", "starting_structure": "a calculated one, made by putting other elements into a structure from the Materials Project or the Crystallography Open Database and relaxing it with the learned potential PET-OMat"}, "values": {"filled_shells": {"Ba 5p": {"electrons_per_atom": 5.9, "centre_eV": -14.58, "lower_mark_eV": -15.2, "upper_mark_eV": -14.0}, "Ga 4s": {"electrons_per_atom": 1.3, "centre_eV": -6.09, "lower_mark_eV": -9.0, "upper_mark_eV": -3.1}, "Ga 4p": {"electrons_per_atom": 2.6, "centre_eV": null, "lower_mark_eV": null, "upper_mark_eV": -0.7}, "Bi 6s": {"electrons_per_atom": 1.8, "centre_eV": -10.68, "lower_mark_eV": -11.2, "upper_mark_eV": -10.6}, "Bi 6p": {"electrons_per_atom": 4.8, "centre_eV": -2.25, "lower_mark_eV": -2.7, "upper_mark_eV": -1.7}}, "states_at_the_fermi_level_per_eV_per_atom": 0.23, "mean_states_per_eV_per_atom_in_ranges_from_the_fermi_level": {"−1.5 to 0 eV": 0.41, "−0.3 to 0 eV": 0.19, "0 to 0.3 eV": 0.41, "0 to 1.5 eV": 0.7}, "shares_at_the_fermi_level_percent": {"Ba 5d": 58, "Ga 4p": 30, "Ga 4s": 4, "Bi 6p": 1, "the rest": 7}, "states_at_the_fermi_level_per_eV_per_atom_of_its_element": {"Ba 5d": 0.3, "Ga 4s": 0.022, "Ga 4p": 0.15, "Bi 6s": 0.008, "Bi 6p": 0.022}}, "ground_state": {"method": "r²SCAN", "program": "our DFT code", "energy_above_hull_meV_per_atom": 16, "magnetic_order": "none"}, "notes_on_the_results": {"notes": ["Part of Ga 4p lies far down, among the s bands, which pull its lower mark down to −8.3 eV, and can pull its centre too, which comes out at −2.54 eV, so neither is given as a value.", "Within 1.5 eV of the Fermi level the density of states, per eV and atom and averaged over about 0.1 eV, is highest (1.06) at +1.00 eV. Within 1.5 eV of the Fermi level it is lowest (0.17) at −0.35 eV."]}, "run_times": {"this_property": ["Our DFT code, r²SCAN single point with density of states, 2 runs (11 atoms, 196 k-points, 1,014-point k-mesh for the density of states): 36 to 37 s each on 16 vCPUs (AMD EPYC).", "Of these, the runs added for the analysis of the shells (methods run: r²SCAN) used 9.6 vCPU-minutes.", "Of these, the runs added for the analysis of the Fermi level (methods run: r²SCAN) used 9.9 vCPU-minutes.", "A calculation may also rest on runs that weren't added for it."]}}